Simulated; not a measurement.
{"formula": "AgNiCrF6", "space_group": "P-31c", "property": "Bader charges", "method": {"name": "r²SCAN+U (U = 2.4 eV on Ni and 1 eV on Cr), with Bader's analysis of the density", "program": "our DFT code", "known_error": "In our tests on over 100 crystals, our DFT code's and VASP's mean charges of an element differed by 0.01 e in the median, and by about 0.3 e at most, in perchlorates, where our DFT code's match a calculation with all the electrons."}, "notes": ["A Bader charge is not an oxidation state: in a salt it's usually smaller, and in an alloy it also counts how the atoms share the space.", "Our own script averages the atoms' charges, and gives any maximum of the density on a bond between two like atoms of a non-metal or metalloid to those atoms.", "The remaining notes are on the crystal's structure and ground state.", "In our tests on five chlorides and bromides, the gap in r²SCAN with a U was up to 1.5 eV too narrow. We have tested no fluoride, whose gap may be several eV too narrow.", "r²SCAN+U can choose the wrong magnetic order, or give one to a crystal that really has none."], "caution": "The crystal's structure or ground state is in some doubt; see the notes after the results.", "structure": {"cell": {"a": 5.212, "c": 10.395}, "sites": [["Ag", "2b", 0, 0, 0], ["Ni", "2c", "1/3", "2/3", 0.25], ["Cr", "2d", "2/3", "1/3", 0.25], ["F", "12i", 0.0134, 0.3723, 0.6485]], "relaxed_in": "r²SCAN+U (U = 2.4 eV on Ni and 1 eV on Cr)", "starting_structure": "a calculated one from the Alexandria database"}, "values": {"mean_charges_e": {"Ag": 0.85, "Ni": 1.49, "Cr": 2.05, "F": -0.73}, "mean_basin_volumes_Å3": {"Ag": 20.2, "Ni": 9.0, "Cr": 7.6, "F": 14.1}}, "ground_state": {"method": "r²SCAN+U", "program": "our DFT code", "energy_above_hull_meV_per_atom": 27, "magnetic_order": "ferrimagnetic", "kind_of_order_is_decided_in_this_method": false}, "notes_on_the_results": {"notes": ["The remaining notes are on the crystal's structure and ground state.", "The magnetic order is undecided, since the lowest states are too close to rank with confidence.", "The gap depends on the order: in r²SCAN+U and on the same k-points, another state, with opposed spins and no net moment, has a gap that is 0.16 eV wider."]}, "run_times": {"this_property": ["Our DFT code, r²SCAN+U single point with Bader charges (18 atoms, 196 k-points, spin-polarised): 29 s on 16 vCPUs (AMD EPYC)."]}}